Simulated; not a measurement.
{"formula": "BaBi5", "space_group": "Immm", "property": "electric field gradients and quadrupole couplings", "method": {"name": "r²SCAN+rVV10", "program": "dft", "known_error": "In our tests on 74 crystals, 83 quadrupole couplings of various elements lay typically 10% from the measured ones, and within 25% four times in five, though small ones can be far off."}, "notes": ["The gradients are for atoms at rest. Vzz is the tensor's principal value of largest size. A coupling is the size of eQVzz/h, for the isotope's tabulated quadrupole moment Q (Stone, IAEA, INDC(NDS)-0833, 2021, and for Bi arXiv:2503.19488). A site's number counts its element's sites in the structure's order. The gradients are calculated with harder PAW data than usual, which can change the gradients at elements other than Bi by about a tenth.", "Spin–orbit coupling is left out, which can move the gradients at and beside Bi. In our tests it moved some heavy elements' by next to nothing, and Bi's in Bi₂Se₃ by over half."], "caution": "Some of these results are doubtful; see the notes after them.", "structure": {"cell": {"a": 5.062, "b": 7.119, "c": 11.428}, "sites": [["Ba", "2a", 0, 0, 0], ["Bi", "2d", 0.5, 0, 0.5], ["Bi", "8l", 0, 0.2143, 0.3348]], "relaxed_in": "r²SCAN+rVV10", "starting_structure": "a calculated one from the Alexandria database"}, "values": {"sites": {"Ba": {"Vzz_1e21_V_per_m2": -5.97, "asymmetry": 0.68, "isotope": "137Ba", "quadrupole_coupling_size_MHz": 34.1, "highest_NQR_line_MHz": 18.3}, "Bi1": {"Vzz_1e21_V_per_m2": -67.8, "asymmetry": 0.59, "Vzz_axis": "along b (towards a neighbouring Ba)", "isotope": "209Bi", "quadrupole_coupling_size_MHz": 691, "highest_NQR_line_MHz": 112}, "Bi2": {"Vzz_1e21_V_per_m2": -32.5, "asymmetry": 0.85, "Vzz_axis": "at 55° to its shortest bond (to Bi)", "isotope": "209Bi", "quadrupole_coupling_size_MHz": 332, "highest_NQR_line_MHz": 52.0}}}, "ground_state": {"method": "r²SCAN+rVV10", "program": "dft", "energy_above_hull_meV_per_atom": 58, "magnetic_order": "none"}, "notes_on_the_results": {"notes": ["By Löwdin's projections, Bi1's p orbital along the axis of Vzz holds 1.22 electrons, and the two across it 1.00 each on average; Bi2's p orbital along the axis of Vzz holds 1.15 electrons, and the two across it 1.00 each on average. These counts move charge from anions to cations, so they compare only between sites with like neighbours, and to about 0.03 electron. In our tests such counts followed large changes of a gradient, but not always those of about 10%.", "At Ba, a coarser mesh of k-points may change the gradient by up to a quarter, or by 0.04 × 10²¹ V/m² where it is small.", "Where the asymmetry is near 1, Vzz's sign and axis say little.", "The remaining notes are on the crystal's structure and ground state.", "Learned potentials relaxed some other structures of this formula and put them higher, and DFT didn't calculate them, so one may still be lower."]}, "run_times": {"this_property": ["r²SCAN+rVV10 single point with electric field gradients, 2 runs (6 atoms, 800 eV cutoff): 33 s (960 k-points) and 51 s (1,920 k-points) on 16 vCPUs (AMD EPYC).", "r²SCAN+rVV10 single point (6 atoms, 480 k-points): 31 s on 4 vCPUs (AMD EPYC).", "Together these used 24 vCPU-minutes."]}}